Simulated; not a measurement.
{"formula": "InSe", "space_group": "R3m", "property": "point defect", "of": {"defect": "Sb on Se's site", "site": ["Se", "3a", 0, 0, 0.2832]}, "method": {"name": "DD-RSH-CAM supercell at one k-point, with the atoms relaxed from where r²SCAN+rVV10 left them after a search in PBEsol, and corrected for its size, with r²SCAN+rVV10's changes of energy in a larger supercell of 128 atoms", "program": "VASP 6.6.1, with our DFT code for the band gap and the permittivities, and pydefect 0.10.1 for the correction", "known_error": "Four deep acceptors' levels were 0.4 to 1.2 eV deeper than measured; those tests had no larger supercell and no relaxation in the hybrid."}, "notes": ["An element's sites are numbered in the order in which the structure lists them."], "caution": "Some of these results are doubtful; see the notes after them.", "structure": {"cell": {"a": 4.019, "c": 25.252}, "sites": [["In", "3a", 0, 0, 0], ["In", "3a", 0, 0, 0.1103], ["Se", "3a", 0, 0, 0.2832], ["Se", "3a", 0, 0, 0.4938]], "relaxed_in": "r²SCAN+rVV10", "starting_structure": "a calculated one from the Materials Project"}, "values": {"stable_charges": null, "transition_levels": null}, "ground_state": {"method": "r²SCAN+rVV10", "program": "our DFT code", "energy_above_hull_meV_per_atom": 0, "magnetic_order": "none"}, "notes_on_the_results": {"notes": ["Charges from +1 to −1 were calculated, in a supercell of 48 atoms whose images lie 11.9 Å apart. There, at one mean-value k-point, away from Γ, VASP relaxed 14 defect structures with PBEsol, and then, with r²SCAN+rVV10, the best at each charge that the defect held. A relaxation stops, often at its first step in the second functional, once it is predicted to gain under 4 meV more in the first or 8 meV in the second, and that gain is counted. One that runs out of steps may have up to 50 meV left. The size correction (after Kumagai and Oba) uses a static permittivity of 7.6 to 10.7 by axis. Each of two sites of Se had its own search through the charges. The numbers here are for the site Se1, on which the defect costs least in r²SCAN+rVV10, to within 0.05 eV, at a charge of 0.", "VASP then relaxed the perfect cell and three of the defect's structures in DD-RSH-CAM, on the same lattice but without dispersion forces. The perfect cell's atoms moved by up to 0.02 Å, which gained 0.07 eV, and the defect's structures were given the same moves beforehand. The valence-band top is the perfect cell's highest level, moved by r²SCAN's step from its k-point to the true top. The gap of 1.44 eV is DD-RSH-CAM's by our DFT code on r²SCAN's structure, less the 0.03 eV by which relaxing narrowed it at the cell's k-point. DD-RSH-CAM's share of exact exchange falls from 100% at short range to 14% at long range, which is the inverse of the crystal's electronic permittivity, and is half way between at 0.4 Å.", "With r²SCAN+rVV10, VASP also relaxed the states that are stable or nearly so in a larger supercell, of 128 atoms whose images lie 16.1 Å apart, and corrected them likewise. That changed their energies by +0.31 eV at +1, +0.12 eV at 0 and +0.01 eV at −1. DD-RSH-CAM wasn't run in that cell, and its energies at those charges are given the same changes. A still larger cell might move a level by up to as much again, either way.", "Its levels in DD-RSH-CAM aren't settled, since at a charge of 0 a carrier has a wide orbital, which in so small a cell gains up to 0.2 eV too much by exchange with itself.", "Counting from the valence-band top, the study from r²SCAN+rVV10's energies, in HSE06's gap of 1.1 eV, has (0/−1) at 0.15 eV. That puts (0/−1) 1.00 eV below HSE06's conduction-band bottom.", "These further numbers aren't settled. By DD-RSH-CAM's own states, at +1, 0 and −1, (0/−1) lies 0.42 eV above the valence-band top. The energy of so spread a hole depends on the cell. At its one k-point, the perfect crystal's highest filled level lies 0.14 eV below the valence-band top, and the hole gains up to 0.22 eV by exchange with itself.", "The remaining notes are on the crystal's structure and ground state.", "At its size, the gap in r²SCAN+rVV10 is typically 20 to 40% too narrow, by our tests, and can be under half the real one."]}, "run_times": {"this_property": ["Our DFT code, r²SCAN DFPT permittivity and Born charges with their ground state (4 atoms, 242 k-points, further k-points of its own for the field's response): 69 s on 4 vCPUs (Intel Xeon Platinum 8375C).", "Our DFT code, RPA@r²SCAN dielectric matrix at one q-point with its ground state (4 atoms, 4 k-points, 1,057 empty bands, 150 eV screening cutoff): 7 s on 16 vCPUs (AMD EPYC).", "Our DFT code, DD-RSH-CAM single point (4 atoms, 196 k-points): 39 s on 16 vCPUs (AMD EPYC).", "Our DFT code, r²SCAN single point, 2 runs (4 atoms): 4 s (100 k-points) and 9 s (392 k-points) on 4 vCPUs (AMD EPYC).", "Our DFT code, r²SCAN single point with band energies, 3 runs (4 atoms): from 7 s (196 k-points, bands at 4 k-points) to 11 s (242 k-points, bands at 150 k-points) on 4 vCPUs (AMD EPYC), summing to 26 s.", "Our DFT code, HSE06 single point (4 atoms, 196 k-points): 27 s on 16 vCPUs (AMD EPYC).", "Our DFT code, r²SCAN DFPT Γ-point phonons, permittivity and Born charges with their ground state (4 atoms, 242 k-points, further k-points of its own for the field's response): 24 s on 16 vCPUs (AMD EPYC).", "pydefect, finite-size charge corrections, 17 runs: 2 to 3 s each on 4 vCPUs, summing to 41 s.", "Its runs, timed or not, include those on the perfect crystal, and the semilocal search for the defect's structures."]}}